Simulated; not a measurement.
{"material": "amorphous Si₅₉Al₄₁ oxynitride with 49% N", "family": "silicate glasses and oxynitrides", "design": {"base": "Si", "second": "Al", "second_percent": 41, "third": null, "third_percent": 0, "fourth": null, "fourth_percent": 0, "nitrogen": 49}, "nominal_atomic_percent": {"Al": 16.79, "N": 28.93, "O": 30.11, "Si": 24.16}, "method": "One cell of this glass, which learned potentials quenched from the melt and DFT then relaxed. One cell's values scatter about the glass's. Springs kept the hot anions from pairing. So fast a quench leaves more disorder than a real glass has, and the composition may really crystallise or unmix. VASP then calculated the cells in r²SCAN+rVV10 at one k-point, without spin. A cell counts as relaxed if no force is over 0.15 eV/Å. A learned potential proposes how the ions follow a strain or a field, and directions in which it slides are pinned. That can leave one cell's modulus a fifth too high. The moduli are Voigt's averages, an upper bound. Neighbours are counted within 1.32 times the cation's usual distance to its three nearest anions, and their means are over the cations. The mean bond length averages each kind of bond's median. The formation energy is from the elements' crystals and molecules, whose runs had their own cutoff and k-meshes, with no correction. The electrons' responses are plain r²SCAN's. The spectrum is of independent electrons on a finer mesh, with the empty bands raised by HSE06's shift. Tauc's line is fitted where α is 30,000 to 200,000 per cm, and no gap is given where it ends well below the cells' lowest transitions. The index is at 633 nm, from ε∞ in a finite field, with that spectrum's dispersion.", "check_against_measurements": {"summary": "Against measurements on dense films and bulk glasses of oxides and oxynitrides, this method's mean error, and its root-mean-square error in a change, were: density 1% low and 5% (45 cases); Young's modulus 18% low and 21% (29 cases); index 1% high and 3% (34 cases); dielectric constant κ 3% low and 37% (76 cases); Tauc gap 13% low and 23% (31 cases, and 1 with no value). Over amorphous materials of all sorts, they were 1% high and 2% for 50 bond lengths, and 1% high and 13% for 53 coordination numbers. No formation energy or thermal conductivity was compared.", "properties": {"density": {"bar": "met", "least_change_taken_as_resolved": "12%"}, "Young's modulus": {"bar": "missed, with an error in a change of 21% (23% among films), against a bar of 11% and 64% for predicting no change", "least_change_taken_as_resolved": "26%"}, "refractive index": {"bar": "missed, with an error in a change of 4.1% among films, against a bar of 3.5% and 19% for predicting no change", "least_change_taken_as_resolved": "7%"}, "dielectric constant κ": {"bar": "missed, with an error in a change of 37% (45% among films), against a bar of 15% and 90% for predicting no change", "least_change_taken_as_resolved": "57%"}, "Tauc gap": {"bar": "missed, with an error in a change of 23%, against a bar of 9% and 39% for predicting no change", "least_change_taken_as_resolved": "26%"}, "mean bond length": {"bar": "missed, with an error in a change of 2.7% among films, against a bar of 2% and 22% for predicting no change", "least_change_taken_as_resolved": "4%"}, "mean coordination number": {"bar": "missed, with an error in a change of 13% (15% among films), against a bar of 10% and 69% for predicting no change", "least_change_taken_as_resolved": "17%"}}}, "atoms_in_the_cell": {"Al": 17, "N": 29, "O": 30, "Si": 24}, "density_g_per_cm3": 2.982, "youngs_modulus_gpa": 160.647, "mean_coordination": 4.122, "mean_bond_length_angstrom": 1.76, "formation_energy_ev_per_atom": -2.05, "bulk_modulus_gpa": 118.814, "shear_modulus_gpa": 63.016, "failures": [], "structure_from_the_learned_potential": {"cubic_cell_side_angstrom": 10.409, "positions_angstrom": {"Al": [[4.826, 1.962, 6.104], [8.445, 1.116, 6.273], [7.628, 6.581, 8.002], [5.407, 6.217, 0.101], [1.171, 9.094, 9.876], [6.887, 2.925, 4.116], [6.729, 5.987, 5.061], [5.442, 7.955, 3.261], [0.347, 7.247, 7.879], [8.075, 9.196, 8.346], [1.502, 9.55, 4.74], [3.391, 3.711, 3.874], [1.871, 6.53, 4.806], [1.823, 2.118, 5.835], [0.041, 7.779, 3.298], [4.14, 8.932, 0.424], [9.695, 3.975, 9.776]], "N": [[5.161, 8.426, 5.04], [7.02, 5.456, 6.78], [4.359, 0.041, 9.901], [7.108, 1.797, 2.493], [1.415, 0.358, 6.075], [8.264, 6.968, 4.656], [10.14, 7.729, 1.532], [2.011, 0.801, 8.676], [7.871, 2.59, 7.505], [4.379, 5.114, 1.195], [4.147, 9.344, 7.495], [4.436, 1.759, 7.866], [9.371, 5.388, 0.49], [3.181, 3.365, 9.775], [4.528, 7.556, 9.8], [9.786, 4.312, 5.653], [7.788, 9.699, 5.877], [9.043, 7.757, 7.342], [2.637, 3.097, 2.248], [7.147, 0.304, 8.92], [1.848, 8.053, 3.437], [10.311, 10.243, 0.098], [1.436, 3.225, 7.303], [6.977, 4.349, 1.451], [9.502, 0.56, 7.807], [8.555, 2.321, 10.373], [2.132, 0.216, 3.143], [0.555, 2.701, 9.91], [0.96, 2.442, 4.298]], "O": [[7.055, 5.846, 9.597], [8.635, 9.833, 2.06], [1.633, 5.37, 0.852], [8.562, 2.069, 4.755], [5.207, 3.646, 3.414], [5.612, 6.189, 3.539], [10.147, 8.82, 4.797], [3.45, 2.481, 5.193], [6.566, 9.489, 3.409], [2.405, 8.089, 5.752], [8.45, 8.459, 9.957], [9.52, 4.156, 3.201], [5.845, 2.214, 10.364], [9.924, 4.959, 8.321], [0.763, 7.236, 9.65], [2.37, 9.016, 0.757], [0.146, 1.75, 1.972], [4.406, 6.936, 7.12], [6.591, 8.076, 8.084], [6.672, 6.84, 1.353], [4.223, 8.706, 2.206], [2.949, 5.249, 4.493], [5.638, 4.003, 8.422], [6.039, 3.197, 5.813], [7.501, 4.614, 4.252], [5.725, 0.796, 5.191], [0.221, 6.221, 4.079], [1.098, 6.087, 6.72], [6.307, 10.132, 1.008], [1.015, 8.958, 8.081]], "Si": [[7.208, 0.12, 2.293], [3.667, 0.316, 8.379], [6.282, 9.713, 5.081], [4.684, 2.911, 9.102], [7.751, 5.73, 0.718], [1.56, 1.84, 2.819], [0.339, 6.373, 0.621], [2.877, 4.216, 0.954], [1.857, 2.576, 8.866], [9.295, 9.035, 0.79], [8.808, 8.263, 5.663], [3.937, 8.22, 6.2], [0.787, 0.135, 7.591], [9.166, 5.374, 4.382], [5.569, 4.889, 2.403], [8.301, 1.526, 8.735], [10.21, 1.504, 0.431], [6.757, 3.86, 7.172], [7.187, 2.713, 1.059], [4.96, 7.983, 8.269], [5.942, 0.502, 10.038], [0.393, 4.561, 6.971], [9.877, 3.119, 4.407], [2.546, 9.158, 2.435]]}}, "structure_relaxed_by_dft": {"cubic_cell_side_angstrom": 10.398, "positions_angstrom": {"Al": [[4.821, 1.971, 6.093], [8.428, 1.103, 6.253], [7.62, 6.582, 8.0], [5.386, 6.216, 0.103], [1.177, 9.099, 9.86], [6.875, 2.918, 4.11], [6.723, 5.96, 5.055], [5.461, 7.933, 3.238], [0.353, 7.243, 7.872], [8.077, 9.198, 8.342], [1.513, 9.534, 4.731], [3.391, 3.704, 3.867], [1.867, 6.52, 4.796], [1.829, 2.114, 5.827], [0.029, 7.775, 3.304], [4.148, 8.93, 0.431], [9.69, 3.971, 9.796]], "N": [[5.14, 8.42, 5.015], [7.023, 5.452, 6.774], [4.349, 0.042, 9.882], [7.085, 1.799, 2.493], [1.454, 0.351, 6.071], [8.254, 6.958, 4.65], [10.124, 7.726, 1.536], [2.001, 0.799, 8.675], [7.876, 2.578, 7.477], [4.365, 5.115, 1.203], [4.136, 9.338, 7.475], [4.43, 1.763, 7.855], [9.352, 5.394, 0.501], [3.181, 3.363, 9.765], [4.51, 7.553, 9.783], [9.784, 4.298, 5.645], [7.772, 9.689, 5.862], [9.034, 7.754, 7.339], [2.637, 3.086, 2.246], [7.145, 0.309, 8.922], [1.843, 8.029, 3.425], [10.289, 10.235, 0.084], [1.439, 3.213, 7.294], [6.956, 4.351, 1.445], [9.486, 0.537, 7.782], [8.547, 2.33, 10.365], [2.141, 0.21, 3.144], [0.562, 2.698, 9.909], [0.958, 2.426, 4.293]], "O": [[7.037, 5.869, 9.597], [8.624, 9.832, 2.057], [1.626, 5.359, 0.835], [8.547, 2.06, 4.74], [5.2, 3.634, 3.41], [5.601, 6.169, 3.553], [10.138, 8.816, 4.802], [3.446, 2.481, 5.18], [6.561, 9.474, 3.403], [2.392, 8.074, 5.74], [8.427, 8.449, 9.95], [9.53, 4.155, 3.189], [5.833, 2.211, 10.355], [9.914, 4.934, 8.327], [0.757, 7.239, 9.642], [2.372, 9.02, 0.752], [0.146, 1.729, 1.976], [4.393, 6.929, 7.109], [6.584, 8.077, 8.06], [6.652, 6.848, 1.382], [4.22, 8.678, 2.206], [2.954, 5.244, 4.481], [5.658, 3.991, 8.425], [6.035, 3.202, 5.805], [7.502, 4.602, 4.237], [5.71, 0.799, 5.18], [0.214, 6.221, 4.091], [1.094, 6.075, 6.718], [6.282, 10.116, 1.011], [1.027, 8.946, 8.066]], "Si": [[7.192, 0.124, 2.291], [3.657, 0.32, 8.363], [6.264, 9.7, 5.071], [4.679, 2.915, 9.09], [7.736, 5.736, 0.728], [1.565, 1.829, 2.817], [0.333, 6.374, 0.624], [2.875, 4.208, 0.956], [1.858, 2.576, 8.86], [9.282, 9.027, 0.789], [8.791, 8.256, 5.661], [3.927, 8.211, 6.183], [0.793, 0.136, 7.572], [9.156, 5.366, 4.382], [5.556, 4.882, 2.405], [8.296, 1.53, 8.721], [10.201, 1.501, 0.432], [6.765, 3.856, 7.164], [7.174, 2.715, 1.06], [4.953, 7.983, 8.257], [5.929, 0.498, 10.024], [0.392, 4.546, 6.969], [9.87, 3.108, 4.395], [2.547, 9.138, 2.432]]}}, "run_times": ["melt and quench on the learned potential PET-MAD-S 1.6 (with VASP's single points, to correct its pressure), 6 runs (98 to 100 atoms): 4,828 to 5,605 s each on 4 vCPUs (AMD EPYC).", "r²SCAN+rVV10 relaxation in VASP, 6 runs (98 to 100 atoms): 164 to 271 s each on 16 vCPUs (AMD EPYC, Intel Xeon).", "r²SCAN response to a field in VASP, 4 runs (98 to 100 atoms): 365 to 1,115 s each on 16 vCPUs (AMD EPYC, Intel Xeon).", "r²SCAN+rVV10 force constants in VASP, 4 runs (98 to 100 atoms): 310 to 391 s each on 16 vCPUs (AMD EPYC, Intel Xeon).", "r²SCAN+rVV10 elastic constants in VASP, 6 runs (98 to 100 atoms): 444 to 732 s each on 16 vCPUs (AMD EPYC, Intel Xeon).", "HSE06 levels in VASP, 4 runs (98 to 100 atoms): 71 to 93 s each on 16 vCPUs (AMD EPYC, Intel Xeon).", "r²SCAN optical spectrum in VASP, 4 runs (98 to 100 atoms): 349 to 726 s each on 16 vCPUs (AMD EPYC)."]}